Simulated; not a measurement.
{"formula": "MgCdSe2", "space_group": "I-42d", "property": "band gap", "method": {"name": "HSE06, without phonons or spin–orbit coupling, but for the values that name the coupling", "program": "dft", "known_error": "In our tests on 150 semiconductors to which it gave 1 to 4 eV, HSE06 missed the measured gap by 0.3 eV on average, and was up to about 1 eV too narrow in ionic ones."}, "notes": ["The change that spin–orbit coupling makes to the gap is from HSE06 made self-consistent with it.", "In our tests on 16 gaps under 4 eV, HSE06 with the coupling was 0.2 eV narrower than measured on average, and it can be 1 eV narrower in an ionic crystal."], "values": {"band_gap_eV": 2.57, "gap_type": "direct", "valence_top_at": "Γ", "conduction_bottom_at": "Γ", "least_direct_gap_eV": 2.57, "band_gap_with_spin_orbit_eV": 2.44, "least_direct_gap_with_spin_orbit_eV": 2.44}, "structure": {"cell": {"a": 6.006, "c": 12.043}, "sites": [["Mg", "4a", 0, 0, 0], ["Cd", "4b", 0, 0, 0.5], ["Se", "8d", 0.2376, 0.25, 0.125]], "relaxed_in": "r²SCAN+rVV10", "starting_structure": "a calculated one from the Alexandria database"}, "ground_state": {"method": "r²SCAN+rVV10", "program": "dft", "energy_above_hull_meV_per_atom": 13, "band_gap_eV": 2.11, "magnetic_order": "none"}, "run_times": {"this_property": ["HSE06 single point with band energies (8 atoms, 75 k-points, bands at 3 k-points): 42 s on 16 vCPUs (AMD EPYC).", "r²SCAN+SOC single point with band energies (8 atoms, 32 k-points, with a search for the band edges over many further k-points): 13 s on 16 vCPUs (AMD EPYC).", "HSE06+SOC single point (8 atoms, 75 k-points): 2.5 min on 16 vCPUs (AMD EPYC).", "r²SCAN single point, 2 runs (8 atoms): 8 s (75 k-points) and 15 s (200 k-points) on 4 vCPUs (AMD EPYC).", "r²SCAN single point with band energies, 2 runs (8 atoms, 75 k-points): 9 s (bands at 3 k-points) and 19 s (bands at 49 k-points) on 4 vCPUs (AMD EPYC).", "Together these used 58 vCPU-minutes."]}}